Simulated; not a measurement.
{"formula": "SrS2O6", "space_group": "R3", "property": "relaxed structure and formation energy", "method": {"name": "r²SCAN+rVV10", "program": "dft", "known_error": "On layered crystals in our tests, it missed measured formation enthalpies by 0.08 eV per atom and volumes by 1.9% on average. Its competing phases and elements may have used any of our builds. Put on one zero, their energies agreed within 0.13 meV per atom in nine of ten, but about one magnetic run in fifty ended in another state."}, "notes": ["A learned potential took the relaxation's first steps, and DFT finished it. No distortion of lower symmetry was looked for, except any that an order of spins or orbitals brings, so the crystal may be unstable against one.", "The hull is built from a list of measured and predicted phases of these elements, in the same method. Most of those were relaxed by a learned potential and then loosely by DFT, which in a few left the potential's cell as it was.", "A label such as S1 counts that element's sites, in the structure's order.", "Our list of phases has no other structure of this formula, so none was compared.", "The gap in r²SCAN+rVV10 is typically 20 to 30% too narrow, by our tests."], "structure": {"cell": {"a": 5.883, "c": 16.484}, "sites": [["Sr", "3a", 0, 0, 0], ["S", "3a", 0, 0, 0.2676], ["S", "3a", 0, 0, 0.3981], ["O", "9b", 0.1297, 0.4009, 0.0859], ["O", "9b", 0.1393, 0.7419, 0.9128]], "relaxed_in": "r²SCAN+rVV10", "before_relaxation": {"source": "a calculated one from the Alexandria database", "space_group": "R3", "cell": {"a": 5.989, "c": 17.867}, "sites": [["Sr", "3a", 0, 0, 0], ["S", "3a", 0, 0, 0.2719], ["S", "3a", 0, 0, 0.3952], ["O", "9b", 0.1517, 0.3971, 0.0817], ["O", "9b", 0.1534, 0.7566, 0.9186]]}}, "values": {"formation_energy_eV_per_atom": -1.885, "energy_above_hull_meV_per_atom": 138, "cohesive_energy_eV_per_atom": 4.68, "band_gap_eV": 5.9, "gap_is_direct": false, "least_direct_gap_eV": 6.2, "density_g_per_cm3": 2.5, "volume_Å3_per_atom": 18.3, "magnetic_order": "none", "dimensions_of_bonding": 2, "is_polar": true, "nearest_neighbours_Å": {"S–O": 1.46, "Sr–O": 2.51}, "neighbours": {"Sr": "6 O (3 at 2.51 and 3 at 2.52 Å)", "S1": "3 O at 1.46 Å and 1 S at 2.15 Å", "S2": "3 O at 1.46 Å and 1 S at 2.15 Å", "O1": "1 S at 1.46 Å and 1 Sr at 2.52 Å", "O2": "1 S at 1.46 Å and 1 Sr at 2.51 Å"}, "lowest_mixture_of_other_formulas": [{"formula": "SrS3O10", "space_group": "P2_1/c", "share_of_atoms": 0.518, "formation_energy_eV_per_atom": -1.77, "structure_is_by_analogy": true}, {"formula": "SrSO4", "space_group": "Pnma", "share_of_atoms": 0.444, "formation_energy_eV_per_atom": -2.486, "structure_is_from": "the Materials Project"}, {"formula": "S", "share_of_atoms": 0.037}], "energy_above_that_mixture_meV_per_atom": 138}, "notes_on_the_results": {"notes": ["Through its 6 O, Sr shares corners with 6 S. Through its 3 O, each S shares corners with 3 Sr.", "The strongest bonds, judged by their lengths, form layers, and the shortest contact between those is O–O at 3.18 Å.", "The formation energy is relative to fcc Sr (ferromagnetic in r²SCAN+rVV10, unlike the real metal; the moments lower that metal by about 8 meV per Sr atom), orthorhombic S₈ and O₂ molecules.", "No moments survive from a start with parallel spins.", "The band gap is indirect, from the zone-boundary point k = (0, 0, 1.5) to Γ. The least direct gap lies at a point near k = (0, 0, 1.14). Here k is in the reciprocal axes of the conventional cell."]}, "run_times": {"relaxation_and_ground_state": ["The learned potential PET-MAD, first guess at the structure, which DFT may not use (9 atoms): 17 s on 4 vCPUs (Intel Xeon).", "r²SCAN+rVV10 single point (9 atoms, 4×4×4 k-mesh, spin-polarised): 9 s on 4 vCPUs (AMD EPYC).", "r²SCAN+rVV10 relaxation, 2 runs (9 atoms, 4×4×4 k-mesh): 10 s (2 steps) and 15 s (9 steps) on 4 vCPUs (AMD EPYC).", "r²SCAN+rVV10 relaxation (9 atoms, 245 k-points, 2 steps): 6 s on 16 vCPUs (AMD EPYC).", "r²SCAN+rVV10 single point with band energies, 2 runs (9 atoms, 4×4×4 k-mesh): 10 s (bands at 28 k-points) and 12 s (bands at 81 k-points) on 4 vCPUs (AMD EPYC).", "Together these used 6.5 vCPU-minutes."]}}